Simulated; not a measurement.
{"formula": "GdRh2B2C", "space_group": "I4/mmm", "property": "plasma frequency and Fermi velocity", "method": {"name": "r²SCAN", "program": "The DFT code and BoltzTraP2 26.3.1", "known_error": "In our tests on 28 metals, its plasma frequencies missed the measured ones by 13% in the median and were mostly too high, most of all in the magnets Fe and FeSn, at 1.7 and 2.6 times the measured."}, "notes": ["BoltzTraP2 interpolated the bands from 264 irreducible k-points. The sums over the Fermi surface are at 300 K, without spin–orbit coupling. The plasma frequency is Drude's, unscreened. All electrons are taken to have one mean free path λ, which isn't calculated. Correlations that make electrons heavier are left out.", "These are the figures of the magnetic order that is given, and can change much with that order.", "The remaining notes are on the crystal's structure and ground state.", "r²SCAN can choose the wrong magnetic order in a metal."], "caution": "The crystal's structure or ground state is in some doubt; see the notes after the results.", "values": {"plasma_frequency_eV": 4.58, "rms_fermi_velocity_1e5_m_per_s": 5.32, "resistivity_times_mean_free_path_1e-16_ohm_m2": 14.0, "lowest_plasma_frequency_eV": 4.12, "highest_plasma_frequency_eV": 4.79, "resistivity_times_mean_free_path_along_best_axis_1e-16_ohm_m2": 13.0, "resistivity_times_mean_free_path_along_worst_axis_1e-16_ohm_m2": 16.5, "spin_polarisation_of_current_percent": 6}, "structure": {"cell": {"a": 3.79, "c": 10.323}, "sites": [["Gd", "2a", 0, 0, 0], ["Rh", "4d", 0, 0.5, 0.25], ["B", "4e", 0, 0, 0.3552], ["C", "2b", 0, 0, 0.5]], "relaxed_in": "r²SCAN", "starting_structure": "a calculated one from the Materials Project"}, "ground_state": {"method": "r²SCAN", "program": "dft", "energy_above_hull_meV_per_atom": 0, "magnetic_order": "ferromagnetic", "kind_of_order_is_decided_in_this_method": false}, "notes_on_the_results": {"notes": ["The plasma frequency is 4.79 eV in the ab plane and 4.12 along c, with a root mean square of 4.58.", "The resistivity times λ is 13.0 × 10⁻¹⁶ Ω m² in the ab plane and 16.5 along c, with a harmonic mean of 14.0.", "The mean plasma frequency is 3.33 eV for the majority spin and 3.14 eV for the minority spin, which add in squares. In these sums the two spins have 0.18 and 0.17 states per eV and atom, with root-mean-square velocities of 5.46 and 5.17 × 10⁵ m/s. With one relaxation time, the current's spin polarisation is 6%, in favour of the majority spin.", "The remaining notes are on the crystal's structure and ground state.", "The magnetic order is undecided, since the lowest states are too close to rank with confidence."]}, "run_times": {"this_property": ["r²SCAN single point with band energies (6 atoms, 1,176 k-points, bands at 100 k-points, spin-polarised): 18 s on 4 vCPUs (AMD EPYC).", "r²SCAN single point with band energies, 2 runs (6 atoms, 1,176 k-points, spin-polarised): 11 s (bands at 264 k-points) and 11 s (bands at 320 k-points) on 16 vCPUs (AMD EPYC).", "BoltzTraP2, band interpolation and Boltzmann transport, 2 runs (6 atoms): 16 s (12 bands, 264 irreducible k-points) and 17 s (11 bands, 100 irreducible k-points) on 4 vCPUs (AMD EPYC).", "Together these used 9.3 vCPU-minutes."]}}